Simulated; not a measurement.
{"formula": "YMn2Pd9", "space_group": "P4/mmm", "property": "relaxed structure and formation energy", "method": {"name": "r²SCAN", "program": "dft", "known_error": "On magnetic metals in our tests, it missed measured formation enthalpies by 0.08 eV per atom and volumes by 2% on average. Its competing phases and elements may have used any of our builds. Put on one zero, their energies agreed within 0.13 meV per atom in nine of ten, but about one magnetic run in fifty ended in another state."}, "notes": ["A learned potential took the relaxation's first steps, and DFT finished it. No distortion of lower symmetry was looked for, except any that an order of spins or orbitals brings, so the crystal may be unstable against one.", "The hull is built from a list of measured and predicted phases of these elements, in the same method. Most of those were relaxed by a learned potential and then loosely by DFT, which in a few left the potential's cell as it was.", "In our tests the cohesive energies of 22 transition metals missed by 0.4 eV per atom on average, and a compound carries its elements' errors in proportion.", "The states at the Fermi level are averaged over about 0.1 eV.", "A label such as Pd1 counts that element's sites, in the structure's order.", "The formation energy is relative to hcp Y (ferromagnetic in r²SCAN, unlike the real metal; the moments lower that metal by about 40 meV per Y atom), antiferromagnetic δ-Mn (lower in r²SCAN than its usual form) and fcc Pd (ferromagnetic in r²SCAN, unlike the real metal; the moments lower that metal by about 10 meV per Pd atom).", "Our list of phases has no other structure of this formula, so none was compared.", "r²SCAN can give a metal moments that are too large, or that the real one lacks, and can choose the wrong order."], "structure": {"cell": {"a": 3.987, "c": 11.809}, "sites": [["Y", "1a", 0, 0, 0], ["Mn", "2g", 0, 0, 0.3406], ["Pd", "1c", 0.5, 0.5, 0], ["Pd", "2e", 0, 0.5, 0.5], ["Pd", "2h", 0.5, 0.5, 0.3388], ["Pd", "4i", 0, 0.5, 0.1791]], "relaxed_in": "r²SCAN", "before_relaxation": {"source": "a calculated one from the Alexandria database", "space_group": "P4/mmm", "cell": {"a": 4.015, "c": 11.871}, "sites": [["Y", "1a", 0, 0, 0], ["Mn", "2g", 0, 0, 0.3414], ["Pd", "1c", 0.5, 0.5, 0], ["Pd", "2e", 0, 0.5, 0.5], ["Pd", "2h", 0.5, 0.5, 0.3391], ["Pd", "4i", 0, 0.5, 0.1798]]}}, "values": {"formation_energy_eV_per_atom": -0.519, "energy_above_hull_meV_per_atom": 18, "cohesive_energy_eV_per_atom": 4.48, "band_gap_eV": 0.0, "states_at_fermi_level_per_eV_per_atom": 0.67, "unenhanced_sommerfeld_coefficient_mJ_per_K2_per_mol_of_atoms": 1.57, "density_g_per_cm3": 10.23, "volume_Å3_per_atom": 15.64, "magnetic_order": "antiferromagnetic", "kind_of_order_is_decided_in_this_method": true, "net_moment_μB_per_formula_unit": 0.0, "dimensions_of_bonding": 3, "is_polar": false, "nearest_neighbours_Å": {"Mn–Pd": 2.74, "Pd–Pd": 2.74, "Y–Pd": 2.82}, "neighbours": {"Y": "12 Pd (4 at 2.82 and 8 at 2.91 Å) [cuboctahedron]", "Mn": "12 Pd (4 at 2.74, 4 at 2.76 and 4 at 2.82 Å) [cuboctahedron]", "Pd1": "4 Y at 2.82 Å and 8 Pd at 2.91 Å [cuboctahedron]", "Pd2": "4 Mn at 2.74 Å and 8 Pd (4 at 2.76 and 4 at 2.82 Å) [cuboctahedron]", "Pd3": "8 Pd (4 at 2.74 and 4 at 2.76 Å) and 4 Mn at 2.82 Å [cuboctahedron]", "Pd4": "8 Pd (2 at 2.74, 4 at 2.82 and 2 at 2.91 Å), 2 Mn at 2.76 Å and 2 Y at 2.91 Å [cuboctahedron]"}, "shortest_distances_of_other_pairs_Å": {"Mn–Mn": 3.77, "Y–Y": 3.99}, "lowest_mixture_of_other_formulas": [{"formula": "MnPd3", "space_group": "I4/mmm", "share_of_atoms": 0.667, "formation_energy_eV_per_atom": -0.364, "structure_is_from": "the Materials Project"}, {"formula": "YPd3", "space_group": "Pm-3m", "share_of_atoms": 0.333, "formation_energy_eV_per_atom": -0.883, "structure_is_from": "the Materials Project"}], "energy_above_that_mixture_meV_per_atom": 18}, "notes_on_the_results": {"notes": ["The relaxed crystal is itself among the listed phases, one from Alexandria."]}, "run_times": {"relaxation_and_ground_state": ["The learned potential PET-OMat, first guess at the structure, which DFT may not use (12 atoms): 10 s on 4 vCPUs (AMD EPYC).", "r²SCAN single point, 5 runs (spin-polarised): from 8 s (12 atoms, 50 k-points) to 65 s (24 atoms, 128 k-points, light settings) on 4 vCPUs, summing to 3.3 min.", "r²SCAN single point, 3 runs (spin-polarised): from 17 s (12 atoms, 486 k-points) to 30 s (24 atoms, 128 k-points, light settings) on 16 vCPUs (AMD EPYC), summing to 65 s.", "r²SCAN single point (48 atoms, 64 k-points, spin-polarised, light settings): 4 s on one H100 GPU.", "r²SCAN relaxation (12 atoms, 196 k-points, spin-polarised, 4 steps): 45 s on 4 vCPUs (Intel Xeon 6975P-C).", "r²SCAN single point, 4 runs (12 atoms, spin-polarised, light settings): from 18 s (196 k-points) to 27 s (243 k-points) on 4 vCPUs (AMD EPYC), summing to 84 s.", "r²SCAN single point, 7 runs (24 atoms, spin-polarised): from 12 s (98 k-points, light settings) to 54 s (324 k-points) on 16 vCPUs, summing to 2.5 min.", "r²SCAN single point with band energies (24 atoms, 324 k-points, bands at 77 k-points, spin-polarised): 82 s on 16 vCPUs (AMD EPYC).", "Together these used 1.7 vCPU-hours and 4 s of an H100."]}}